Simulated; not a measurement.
{"material": "amorphous SiO₂/largely crystalline HfO₂ with an oxide layer of Yb", "family": "dipole layers between amorphous silica and largely crystalline hafnia", "design": {"dopant": "Yb", "codopant": null, "share": 50}, "added_cations_1e14_per_cm2": {"Yb": 7.26}, "method": "Learned potentials made this structure. NEP89 quenched the two films, and PET-MAD relaxed them, and then, with every mass set to 25 u, melted the middle of the stack at 5000 K, held it at 3200 K for 4.5 ps, cooled it to 1400 K in 9 ps and then to 100 K, and relaxed it. r²SCAN in VASP at 420 eV (PAW, Γ point, dipole correction) then relaxed it for up to 12 steps, towards 0.12 eV/Å. Atoms tagged 0 stayed where the potentials put them, and those tagged 2 moved as one body. A threshold shift is the vacuum step of a blank, which is the same stack with a layer of HfO₂, less this stack's. The learned potential is poor for open 4f shells, so it melted Lu in place of Yb, and only the DFT relaxation tells the two apart. There Yb is trivalent, with its 4f electrons held in the core, so their levels are left out of the gap. Our DFT code has no PAW file of Eu, Gd or Yb with 4f in the core, so VASP calculated these cells. The undoped ones are our DFT code's.", "check_against_measurements": {"summary": "This method missed its check against measured shifts twice. At first, against the stack with no layer, only three of La, Al, Y, Mg and Sc had the right sign, where four were asked. The blank was brought in after that, and Ti, Ta, Sr and three lanthanides were tried, the last with Y standing in for them in the melt. Differences between layers were then 0.32 V off (root mean square), where 0.25 was allowed and predicting no change gives 0.44. Against the blank, ten of the 11 shifts were too negative, and two of the three measured as positive weren't reproduced. The most negative shift was about twice the largest reported for it, and for the four new elements with negative measured shifts, differences were no better than predicting none. So the check supports a large change's direction, and not its size. Most measured doses are unknown, and two values are inferred from abstracts. The other elements, and the gap, thickness and energy, are unchecked.", "properties": {"threshold shift": {"bar": "missed, with differences between layers 0.32 V off, where 0.25 was allowed and predicting no change gives 0.44, and two of three measured positive shifts not reproduced", "least_change_taken_as_resolved": "0.75 V"}}}, "limits": "There is no silicon channel, gate metal or fixed charge, and the layer was put at the interface by hand. The potentials have no explicit long-range electrostatics. PET-MAD's energies favour large dipoles more than r²SCAN's do, so it probably exaggerates differences between layers. The slab's free faces can set its gap. The melt's height is fixed by an assumed volume for each oxide, which the added thickness mostly repeats.", "zero_of_the_shifts": "The blank only adds HfO₂ to HfO₂, which should shift nothing, yet its vacuum step lies 0.26 ± 0.05 V from that of the stack with no layer, for an unknown cause. So the zero of these shifts is unsure by about that much, and those from the blank were mostly more negative than the measured ones.", "cells": 127, "threshold_shift_V": {"mean": -0.272, "standard_error": 0.088}, "added_thickness_angstrom": {"mean": 2.477, "standard_error": 0.022}, "slab_gap_r2SCAN_plus_HSE06_opening_eV": {"mean": 4.905, "standard_error": 0.048}, "energy_per_cation_from_crystalline_oxide_eV": {"mean": 0.145, "standard_error": 0.031}, "single_cells_shifts_V": [-0.83, -2.59, -0.42, -2.0, -1.32, 0.33, -0.74, -1.3, -0.8, 0.58, -0.93, -1.0, 0.86, -2.62, 0.33, 0.18, -0.25, -0.32, 1.24, 1.28, -0.89, 0.08, 0.08, -0.12, 0.72, -0.93, -1.28, 0.7, -1.32, 0.55, -0.9, -0.29, 0.68, -0.67, -0.76, -1.41, 0.05, 2.3, -2.08, -0.65, 0.24, -0.99, -0.3, -0.18, 0.18, -0.57, 1.37, -0.75, 0.74, -1.17, -0.27, -0.86, -0.19, 0.77, -0.71, -0.39, 0.57, -0.1, -0.77, 0.68, 0.44, 1.69, 0.15, -0.8, 0.88, 0.73, -1.36, -0.58, 2.15, -1.61, 1.7, 1.86, 0.24, 0.11, -1.14, -1.38, -1.4, -0.75, -0.87, -0.52, 0.07, 1.2, 0.04, 0.15, -1.43, 1.05, -0.05, -1.09, -0.51, 0.49, 0.29, 0.02, -0.11, -0.22, 0.04, -0.46, -1.21, -0.69, -2.31, -1.25, -0.23, -1.16, -1.04, 1.44, -0.34, 0.45, -0.57, -0.65, 1.01, -0.46, -1.8, -0.63, 1.25, 1.83, -0.74, 0.05, -0.86, -0.48, 0.43, -2.31, -1.36, -1.14, -1.35, 0.53, -0.28, 0.5, -1.01], "report": "Means over 127 cells, each ± its standard error. Learned potentials melted, quenched and relaxed them, and r²SCAN relaxed their middles further.\nLeft out: 1 because the gap was under 0.2 eV.\nThreshold shift from the blank: −0.27 ± 0.09 V. Single cells scatter by 0.99 V, with quartiles of −0.92, −0.32 and +0.38 V.\nThat is a dipole of −0.10 ± 0.03 D for each added cation, counted positive where the hafnia's side is positive.\nFrom the stack with no layer, the shift would be −0.00 ± 0.09 V. The check against measurements didn't settle which zero is better.\nFormal ionic charges on the same atoms, with no electronic screening, would give −0.04 ± 0.31 V from the blank.\nNo measured shift was compared for Yb.\nYb: effective coordination number 5.1, with Yb–O bonds of 2.20 Å. Of its oxygens, 49% also bind Si and 57% Hf. Its depths have a standard deviation of 2.0 Å.\nAgainst the stack with no layer, Si–O–Si bridges change by −3.6 ± 0.2 a cell, and oxygens on just one Si by +7.4 ± 0.4. Against the blank, whose HfO₂ itself opens about two bridges, they change by −1.6 ± 0.2 and +3.3 ± 0.4.\nThickness added to the stack with no layer: +2.48 ± 0.02 Å. The melt was held 2.58 Å taller, by an assumed 35.5 Å³ for each added cation with its oxygen, so this thickness mostly repeats an input.\nGap of the whole slab: 4.91 ± 0.05 eV, against 5.10 in the blank. It is r²SCAN's mean of 3.90 eV, plus the 1.00 eV that HSE06 adds in 4 of the cells.\nIn r²SCAN the highest filled state lies 91% on O, 5% on Yb, with 29% in the two unmelted outer layers. In r²SCAN the lowest empty state lies 64% on Hf, 22% on O, 9% on Yb, 5% on Si, with 63% in the two unmelted outer layers. A state's shares are of its weight inside VASP's PAW spheres, and another division would give other shares.\nEnergy to take in a cation from Yb₂O₃ (space group 206, relaxed in r²SCAN in VASP): +0.15 ± 0.03 eV. It includes what the fast quench leaves in the glass.\nThe learned potential is poor for open 4f shells, so it melted Lu in place of Yb, and only the DFT relaxation tells the two apart. The undoped ones are our DFT code's.\nr²SCAN's root mean square force on the melted atoms was 0.23 eV/Å before it relaxed them. The largest force left in a cell has a median of 0.21 eV/Å, and is at most 1.09.", "run_times": ["melt and quench of 2 cells with the learned potential PET-MAD, 64 runs (164 atoms): 2,050 to 5,884 s each on 4 vCPUs (AMD EPYC, Intel Xeon).", "r²SCAN relaxation in VASP, 128 runs (164 atoms): 921 to 14,231 s each on 16 vCPUs (AMD EPYC, Intel Xeon).", "HSE06 single point in VASP, 4 runs (164 atoms): 1,206 to 1,840 s each on 16 vCPUs (AMD EPYC)."]}